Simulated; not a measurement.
{"formula": "LuRu2Si2", "space_group": "I4/mmm", "property": "Mössbauer parameters", "of": {"nucleus": "99Ru"}, "method": {"name": "r²SCAN", "program": "dft", "known_error": "In our tests its isomer shifts missed 11 measured ones by 0.06 mm/s on average, of a range of 1.9."}, "notes": ["The parameters are for atoms at rest. Velocities are for the γ ray of 89.4 keV. The coupling is eQVzz, for the excited level's tabulated quadrupole moment Q of +231 mb (Stone, IAEA, INDC(NDS)-0833, 2021).", "The isomer shift is against Ru metal, from the density at the nucleus by a straight line that is fitted to the measured shifts of 11 sites. Four of those are complex ions, which we calculated in salts of our own choice. We haven't compared this nucleus's calculated couplings with measured ones.", "Spin–orbit coupling is left out, which can move the gradients at and beside Lu. In our tests it moved some heavy elements' by next to nothing, and Bi's in Bi₂Se₃ by over half."], "structure": {"cell": {"a": 4.14, "c": 9.404}, "sites": [["Lu", "2a", 0, 0, 0], ["Ru", "4d", 0, 0.5, 0.25], ["Si", "4e", 0, 0, 0.3693]], "relaxed_in": "r²SCAN", "starting_structure": "a measured one from the Crystallography Open Database"}, "values": {"sites": {"Ru": {"isomer_shift_mm_per_s": -0.29, "quadrupole_coupling_mm_per_s": 0.49, "Vzz_1e21_V_per_m2": 6.29, "asymmetry": 0, "Vzz_axis": "along c"}}}, "ground_state": {"method": "r²SCAN", "program": "dft", "energy_above_hull_meV_per_atom": 0, "magnetic_order": "none"}, "notes_on_the_results": {"notes": ["By Löwdin's projections, Ru's d orbitals hold 7.58 electrons, and dxy + dx²−y² − (dxz + dyz)/2 − dz² is −0.16, with z along the axis of Vzz. These counts move charge from anions to cations, so they compare only between sites with like neighbours, and to about 0.03 electron. A positive imbalance makes Vzz more positive, but uneven p orbitals, which aren't counted, often outweigh it."]}, "run_times": {"this_property": ["r²SCAN single point with electric field gradients, 2 runs (5 atoms): 17 s (2,304 k-points) and 25 s (4,800 k-points) on 4 vCPUs (AMD EPYC).", "r²SCAN single point (5 atoms, 1,152 k-points): 15 s on 4 vCPUs (AMD EPYC).", "Together these used 3.8 vCPU-minutes."]}}